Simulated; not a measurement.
{"formula": "Tl5AsSe", "space_group": "P2_1/m", "property": "electric field gradients and quadrupole couplings", "method": {"name": "r²SCAN+rVV10", "program": "dft", "known_error": "In our tests on 74 crystals, 83 quadrupole couplings of various elements lay typically 10% from the measured ones, and within 25% four times in five, though small ones can be far off."}, "notes": ["The gradients are for atoms at rest. Vzz is the tensor's principal value of largest size. A coupling is the size of eQVzz/h, for the isotope's tabulated quadrupole moment Q (Stone, IAEA, INDC(NDS)-0833, 2021). A site's number counts its element's sites in the structure's order.", "Spin–orbit coupling is left out, which can move the gradients at and beside Tl. In our tests it moved some heavy elements' by next to nothing, and Bi's in Bi₂Se₃ by over half."], "caution": "Some of these results are doubtful; see the notes after them.", "structure": {"cell": {"a": 7.923, "b": 4.279, "c": 12.578, "beta": 88.86}, "sites": [["Tl", "2e", 0.0527, 0.25, 0.1712], ["Tl", "2e", 0.3196, 0.25, 0.8014], ["Tl", "2e", 0.3767, 0.25, 0.3871], ["Tl", "2e", 0.7097, 0.25, 0.9777], ["Tl", "2e", 0.8283, 0.25, 0.4104], ["As", "2e", 0.4375, 0.25, 0.1529], ["Se", "2e", 0.8983, 0.25, 0.6427]], "relaxed_in": "r²SCAN+rVV10", "starting_structure": "a calculated one from the Alexandria database"}, "values": {"sites": {"Tl1": {"Vzz_1e21_V_per_m2": -17.7, "asymmetry": 0.23}, "Tl2": {"Vzz_1e21_V_per_m2": 32.9, "asymmetry": 0.04}, "Tl3": {"Vzz_1e21_V_per_m2": -17.1, "asymmetry": 0.36}, "Tl4": {"Vzz_1e21_V_per_m2": 8.33, "asymmetry": 0.17}, "Tl5": {"Vzz_1e21_V_per_m2": -9.91, "asymmetry": 0.41}, "As": {"Vzz_1e21_V_per_m2": -4.04, "asymmetry": 0.39, "Vzz_axis": "along b", "isotope": "75As", "quadrupole_coupling_size_MHz": 30.4, "highest_NQR_line_MHz": 15.6}, "Se": {"Vzz_1e21_V_per_m2": -3.55, "asymmetry": 0.8}}}, "ground_state": {"method": "r²SCAN+rVV10", "program": "dft", "energy_above_hull_meV_per_atom": 29, "magnetic_order": "none"}, "notes_on_the_results": {"notes": ["By Löwdin's projections, As's p orbital along the axis of Vzz holds 1.22 electrons, and the two across it 1.16 each on average. These counts move charge from anions to cations, so they compare only between sites with like neighbours, and to about 0.03 electron. In our tests an imbalance of under 0.2 electron followed the gradient poorly.", "At Tl1, Tl2, Tl3, Tl4, Tl5 and Se, a coarser mesh of k-points may change the gradient by up to a quarter, or by 0.04 × 10²¹ V/m² where it is small.", "We haven't compared a gradient at Tl1, Tl2, Tl3, Tl4 and Tl5 with measurement, so the known error doesn't cover it.", "Where the asymmetry is near 1, Vzz's sign and axis say little."]}, "run_times": {"this_property": ["r²SCAN+rVV10 single point with electric field gradients, 2 runs (14 atoms): 10 s (210 k-points) and 52 s (432 k-points) on 16 vCPUs.", "r²SCAN+rVV10 single point (14 atoms, 210 k-points): 38 s on 16 vCPUs (Intel Xeon).", "Together these used 27 vCPU-minutes."]}}